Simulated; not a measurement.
{"formula": "TiO2", "space_group": "Pnma", "property": "refractive index and optical absorption", "method": {"name": "r²SCAN by independent particles, moved to HSE06's gap, without excitons, local fields, phonons or spin–orbit coupling", "program": "dft", "known_error": "In our tests on 54 crystals with direct gaps over 1.2 eV, it missed the refractive index measured below the gap by 3% on average, while Abbe numbers were about a quarter too high, and absorption near the edge was often only half the measured."}, "notes": ["The onsets share the error of HSE06's gap. In our tests on 35 oxides of early transition metals to which it gave over 4 eV, HSE06's gap was always wider than the measured one, mostly an edge of absorption, by 1.0 eV on average.", "The remaining notes are on the crystal's structure and ground state.", "A crystal with this formula and space group has been made, but this one began from another, predicted structure, and needn't have the same arrangement of atoms.", "In a wide-gap oxide of Ti, V, Nb, Ta, Mo or W, the gap in r²SCAN is typically 0 to 15% below the measured edge of absorption, by our tests."], "values": {"refractive_index_at_long_wavelengths": 1.92, "electronic_permittivity": 3.69, "refractive_index_at_589_nm": 1.98, "refractive_index_at_589_nm_by_polarisation": {"along a": 2.0, "along b": 1.96, "along c": 1.97}, "birefringence_at_long_wavelengths": 0.043, "birefringence_at_589_nm": 0.047, "abbe_number": 23, "onset_of_direct_absorption_at_1_per_μm_eV": 4.96, "onset_above_band_gap_eV": 0.19, "onset_of_direct_absorption_at_10_per_μm_eV": 5.08, "direct_absorption_at_589_nm_per_μm": 0, "efficiency_of_an_ideal_solar_cell_0.5_μm_thick_by_direct_absorption_percent": 0.0}, "measured": ["Measured on TiO2 (rutile, P42/mnm): electronic permittivity 7.37 (weighted mean over directions).", "Measured on TiO2 (rutile, P42/mnm): electronic permittivity 7.", "Measured on TiO2 (phase not stated): refractive index 2.71 (average index).", "Measured on TiO2 (rutile, P42/mnm): refractive index 2.616 (in the basal plane, visible light).", "Measured on TiO2 (P42/mnm): refractive index 2.9 (at 589 nm, along c).", "Measured on TiO2 (anatase, I41/amd): refractive index 2.55 (visible).", "Measured on TiO2 (phase not stated): refractive index 2.62 (in the basal plane).", "Measured on TiO2 (rutile, P42/mnm): refractive index 2.5 (at 266 nm, along c, 298 K, bulk).", "Measured on TiO2 (phase not stated): refractive index 2.55 (single crystal, at 633 nm, in the basal plane).", "Measured on TiO2 (rutile, P42/mnm): refractive index 2.903 (along c, visible light).", "Measured on TiO2 (rutile, P42/mnm): size of the birefringence 0.2869 (at 589 nm, 298 K).", "Measured on TiO2 (rutile, P42/mnm): size of the birefringence 0.287 (visible).", "Measured on TiO2 (rutile, P42/mnm): size of the birefringence 0.28 (at 589 nm)."], "structure": {"cell": {"a": 5.843, "b": 3.721, "c": 9.038}, "sites": [["Ti", "4c", -0.0081, 0.25, 0.1356], ["O", "4c", 0.2224, 0.25, 0.2753], ["O", "4c", 0.4646, 0.25, 0.5831]], "relaxed_in": "r²SCAN", "starting_structure": "a calculated one from the Materials Project"}, "ground_state": {"method": "r²SCAN", "program": "dft", "energy_above_hull_meV_per_atom": 67, "magnetic_order": "none"}, "notes_on_the_results": {"notes": ["Every transition is moved up by 1.20 eV, which makes the least direct gap 4.96 eV, as in HSE06. The band gap in HSE06 is 4.77 eV, and without phonons nothing is absorbed between the two.", "The transition across r²SCAN's least direct gap, at Γ, is weak: its Kane energy 2|p|²/m is 0.44 eV, as a mean over polarisations (0.00 along a, 1.3 along b and 0.00 along c). The first transition at that point whose mean Kane energy is 1 eV or more lies 0.20 eV higher.", "The polarisations' onsets lie close together: their spread, from where one reaches 1 per μm to where all do, is 0.08 eV.", "Up to 12 eV, the mean ε₂, smoothed, has 5 peaks, of which the lowest in energy and the most prominent are 7.5 at 5.7 eV, 5.6 at 6.5 eV, 5.0 at 9.4 eV and 3.7 at 10.4 eV.", "The remaining notes are on the crystal's structure and ground state.", "The crystal lies 67 meV per atom above another structure of this formula, a measured one (COD 7206075) in space group I4_1/amd."]}, "run_times": {"this_property": ["HSE06 single point with band energies (12 atoms, 30 k-points, bands at 10 k-points): 13 s on 16 vCPUs (AMD EPYC).", "r²SCAN single point with independent-particle optics, 2 runs (12 atoms, 96 k-points): 15 s (1 k-point for the optics, 43 empty bands) and 2.1 min (61 empty bands) on 4 vCPUs (AMD EPYC).", "Together these used 13 vCPU-minutes."]}}